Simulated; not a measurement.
{"series": "The ions of Mn(EtCp)₂₋ₙ(OH)ₙ, in the gas", "what_changes": "the number of EtCp ligands that OH replaces, n", "about": "These values are gathered from the members' own records, and the series may have further members that aren't given here. A pair of members is compared in the methods that have both. The methods disagree on it if two put it in opposite orders, each by more than any stated margin, and it's otherwise too close to tell if one is within that margin. Signs are counted likewise. A percentage is null where the mean size is within the margin. Agreement between methods doesn't show that they're right.", "quantities": [{"quantity": "the vertical ionisation energy, in eV", "methods_and_checks": ["Single points in PySCF, in a triple-zeta basis with diffuse functions (quadruple zeta for CCSD(T)), on ωB97X-D3(BJ) structures, with a shared spin–orbit shift and, unless the value is vertical, zero-point energy. A member may never have been made. The check that follows covers only the members that are marked as within it. On 24 measured vertical ionisation energies of transition metals' compounds (d⁰ and d¹⁰ halides and oxides, metallocenes and two carbonyls), ωB97M-V is off by a mean of 0.22 eV (2.3%), which passes the limit of 5% that was set beforehand, as do its trends."], "members": [{"member": "Mn(EtCp)2", "note": "It's within the check. The methods disagree on the spin of Mn(EtCp)2: the sextet is lower in PBE0-D3(BJ) and B2GP-PLYP-D3(BJ), by up to 0.19 eV. The relaxed Mn(EtCp)2 is taken as the doublet in every method. ωB97M-V lies 0.38 eV outside the other functionals' range for this value, so the main value is unsure. In smaller compounds of transition metals where it did so, CCSD(T) usually lay towards the others.", "ωB97M-V": 6.01, "PBE0-D3(BJ)": 5.63, "r²SCAN-D4": 5.54, "B2GP-PLYP-D3(BJ)": 5.51}, {"member": "Mn(EtCp)(OH)", "note": "In ωB97M-V, Mn(EtCp)(OH)⁺ at the neutral's structure is a mixture of spins (⟨S²⟩ is 6.62, against 6.00 for a pure quintet), and no energy is corrected for that.", "ωB97M-V": 7.76, "PBE0-D3(BJ)": 7.62, "r²SCAN-D4": 7.34, "B2GP-PLYP-D3(BJ)": 7.9}, {"member": "Mn(OH)2", "note": "In the reference determinant of CCSD(T), Mn(OH)2⁺ at the neutral's structure is a mixture of spins (⟨S²⟩ is 6.61, against 6.00 for a pure quintet), which makes CCSD(T) and B2GP-PLYP-D3(BJ) less sure.", "ωB97M-V": 9.95, "PBE0-D3(BJ)": 9.7, "r²SCAN-D4": 9.35, "B2GP-PLYP-D3(BJ)": 10.08, "CCSD(T)": 10.12}], "agreement": {"margin": 0.05, "all methods": {"on_each_member's_sign": {"agree": 3, "disagree": 0}, "on_each_pair's_order": {"agree": 3, "disagree": 0}}, "PBE0-D3(BJ) against ωB97M-V": {"on_each_member's_sign": {"agree": 3, "disagree": 0}, "on_each_pair's_order": {"agree": 3, "disagree": 0}, "mean_difference": -0.257, "mean_absolute_difference_as_percent_of_the_mean_size": 3.2, "mean_absolute_difference_in_changes_between_members_as_percent_of_their_mean_size": 6.1}, "r²SCAN-D4 against ωB97M-V": {"on_each_member's_sign": {"agree": 3, "disagree": 0}, "on_each_pair's_order": {"agree": 3, "disagree": 0}, "mean_difference": -0.497, "mean_absolute_difference_as_percent_of_the_mean_size": 6.3, "mean_absolute_difference_in_changes_between_members_as_percent_of_their_mean_size": 4.6}, "B2GP-PLYP-D3(BJ) against ωB97M-V": {"on_each_member's_sign": {"agree": 3, "disagree": 0}, "on_each_pair's_order": {"agree": 3, "disagree": 0}, "mean_difference": -0.0767, "mean_absolute_difference_as_percent_of_the_mean_size": 3.2, "mean_absolute_difference_in_changes_between_members_as_percent_of_their_mean_size": 16.2}}}, {"quantity": "the adiabatic ionisation energy, in eV", "methods_and_checks": ["Single points in PySCF, in a triple-zeta basis with diffuse functions (quadruple zeta for CCSD(T)), on ωB97X-D3(BJ) structures, with a shared spin–orbit shift and, unless the value is vertical, zero-point energy. A member may never have been made. Each ion has the lowest form that any start reached. Other isomers weren't searched for, and may lie lower. The check that follows covers only the members that are marked as within it. On 23 measured adiabatic ionisation energies of transition metals' compounds (small oxides, carbonyls, Cp compounds and three monofluorides), ωB97M-V is off by a mean of 0.22 eV (2.9%), which passes the limit of 5% that was set beforehand, as do its trends."], "members": [{"member": "Mn(EtCp)2", "note": "It's within the check. The methods disagree on the spin of Mn(EtCp)2: the sextet is lower in PBE0-D3(BJ) and B2GP-PLYP-D3(BJ), by up to 0.19 eV. The relaxed Mn(EtCp)2 is taken as the doublet in every method. ωB97M-V lies 0.38 eV outside the other functionals' range for this value, so the main value is unsure. In smaller compounds of transition metals where it did so, CCSD(T) usually lay towards the others.", "ωB97M-V": 6.01, "PBE0-D3(BJ)": 5.63, "r²SCAN-D4": 5.53, "B2GP-PLYP-D3(BJ)": 5.51}, {"member": "Mn(EtCp)(OH)", "note": "In the reference determinant of B2GP-PLYP-D3(BJ), Mn(EtCp)(OH)⁺ is a mixture of spins (⟨S²⟩ is 6.70, against 6.00 for a pure quintet), which makes B2GP-PLYP-D3(BJ) less sure.", "ωB97M-V": 7.42, "PBE0-D3(BJ)": 7.31, "r²SCAN-D4": 7.01, "B2GP-PLYP-D3(BJ)": 7.66}, {"member": "Mn(OH)2", "ωB97M-V": 9.26, "PBE0-D3(BJ)": 9.16, "r²SCAN-D4": 8.8, "B2GP-PLYP-D3(BJ)": 9.44, "CCSD(T)": 9.41}], "agreement": {"margin": 0.05, "all methods": {"on_each_member's_sign": {"agree": 3, "disagree": 0}, "on_each_pair's_order": {"agree": 3, "disagree": 0}}, "PBE0-D3(BJ) against ωB97M-V": {"on_each_member's_sign": {"agree": 3, "disagree": 0}, "on_each_pair's_order": {"agree": 3, "disagree": 0}, "mean_difference": -0.197, "mean_absolute_difference_as_percent_of_the_mean_size": 2.6, "mean_absolute_difference_in_changes_between_members_as_percent_of_their_mean_size": 8.6}, "r²SCAN-D4 against ωB97M-V": {"on_each_member's_sign": {"agree": 3, "disagree": 0}, "on_each_pair's_order": {"agree": 3, "disagree": 0}, "mean_difference": -0.45, "mean_absolute_difference_as_percent_of_the_mean_size": 5.9, "mean_absolute_difference_in_changes_between_members_as_percent_of_their_mean_size": 2.2}, "B2GP-PLYP-D3(BJ) against ωB97M-V": {"on_each_member's_sign": {"agree": 3, "disagree": 0}, "on_each_pair's_order": {"agree": 3, "disagree": 0}, "mean_difference": -0.0267, "mean_absolute_difference_as_percent_of_the_mean_size": 4.1, "mean_absolute_difference_in_changes_between_members_as_percent_of_their_mean_size": 22.8}}}, {"quantity": "the adiabatic electron affinity, in eV", "methods_and_checks": ["Single points in PySCF, in a triple-zeta basis with diffuse functions (quadruple zeta for CCSD(T)), on ωB97X-D3(BJ) structures, with a shared spin–orbit shift and, unless the value is vertical, zero-point energy. A member may never have been made. Each ion has the lowest form that any start reached. Other isomers weren't searched for, and may lie lower. The check that follows covers only the members that are marked as within it. On 36 measured adiabatic electron affinities of transition metals' compounds (mostly oxides and carbonyls, with only two halides), ωB97M-V is off by a mean of 0.20 eV (9.8%), which passes the limit of 12% that was set beforehand, as do its trends."], "members": [{"member": "Mn(EtCp)2", "note": "The methods disagree on the spin of Mn(EtCp)2: the sextet is lower in PBE0-D3(BJ) and B2GP-PLYP-D3(BJ), by up to 0.19 eV. The relaxed Mn(EtCp)2 is taken as the doublet in every method. The double hybrid lies 0.62 eV outside the other functionals' range for this value. Either side may be wrong, as where one determinant describes a species badly.", "ωB97M-V": 0.36, "PBE0-D3(BJ)": 0.44, "r²SCAN-D4": 0.75, "B2GP-PLYP-D3(BJ)": 1.36}, {"member": "Mn(EtCp)(OH)", "note": "In ωB97M-V, Mn(EtCp)(OH)⁻ is a mixture of spins (⟨S²⟩ is 6.51, against 6.00 for a pure quintet), and no energy is corrected for that.", "ωB97M-V": 0.4, "PBE0-D3(BJ)": 0.27, "r²SCAN-D4": 0.33, "B2GP-PLYP-D3(BJ)": 0.22}, {"member": "Mn(OH)2", "note": "In the reference determinant of CCSD(T), Mn(OH)2⁻ is a mixture of spins (⟨S²⟩ is 6.59, against 6.00 for a pure quintet), which makes CCSD(T) and B2GP-PLYP-D3(BJ) less sure.", "ωB97M-V": 0.86, "PBE0-D3(BJ)": 0.67, "r²SCAN-D4": 0.7, "B2GP-PLYP-D3(BJ)": 0.6, "CCSD(T)": 0.69}], "agreement": {"margin": 0.05, "all methods": {"on_each_member's_sign": {"agree": 3, "disagree": 0}, "on_each_pair's_order": {"agree": 1, "disagree": 1, "too_close_to_tell": 1}}, "PBE0-D3(BJ) against ωB97M-V": {"on_each_member's_sign": {"agree": 3, "disagree": 0}, "on_each_pair's_order": {"agree": 2, "disagree": 0, "too_close_to_tell": 1}, "mean_difference": -0.08, "mean_absolute_difference_as_percent_of_the_mean_size": 24.7, "mean_absolute_difference_in_changes_between_members_as_percent_of_their_mean_size": 54.0}, "r²SCAN-D4 against ωB97M-V": {"on_each_member's_sign": {"agree": 3, "disagree": 0}, "on_each_pair's_order": {"agree": 1, "disagree": 0, "too_close_to_tell": 2}, "mean_difference": 0.0533, "mean_absolute_difference_as_percent_of_the_mean_size": 38.3, "mean_absolute_difference_in_changes_between_members_as_percent_of_their_mean_size": 110.0}, "B2GP-PLYP-D3(BJ) against ωB97M-V": {"on_each_member's_sign": {"agree": 3, "disagree": 0}, "on_each_pair's_order": {"agree": 1, "disagree": 1, "too_close_to_tell": 1}, "mean_difference": 0.187, "mean_absolute_difference_as_percent_of_the_mean_size": 88.9, "mean_absolute_difference_in_changes_between_members_as_percent_of_their_mean_size": 252.0}}}, {"quantity": "the peak of the total cross section for ionisation by electrons, in Å²", "methods_and_checks": ["The binary-encounter-Bethe (BEB) model, on PySCF's Hartree–Fock orbitals with its threshold moved to DFT's ionisation energy, or on G₀W₀'s levels from ωB97X-D3(BJ). Both have core potentials beyond Ne. On 1 measured peak cross section of a transition metal's compound, BEB on Hartree–Fock's levels is off by 0.30 Å² (2.0%), but that is too few to judge."], "members": [{"member": "Mn(EtCp)2", "note": "The methods disagree on the spin of Mn(EtCp)2: the sextet is lower in PBE0-D3(BJ) and B2GP-PLYP-D3(BJ), by up to 0.19 eV. The relaxed Mn(EtCp)2 is taken as the doublet in every method.", "BEB on Hartree–Fock's levels": 35.5, "BEB on G₀W₀'s levels": 41.1}, {"member": "Mn(EtCp)(OH)", "BEB on Hartree–Fock's levels": 20.4, "BEB on G₀W₀'s levels": 23.3}, {"member": "Mn(OH)2", "BEB on Hartree–Fock's levels": 6.87, "BEB on G₀W₀'s levels": 8.13}], "agreement": {"BEB on G₀W₀'s levels against BEB on Hartree–Fock's levels": {"on_each_member's_sign": {"agree": 3, "disagree": 0}, "on_each_pair's_order": {"agree": 3, "disagree": 0}, "mean_difference": 3.25, "mean_absolute_difference_as_percent_of_the_mean_size": 15.5, "mean_absolute_difference_in_changes_between_members_as_percent_of_their_mean_size": 15.2}}}, {"quantity": "the mean static electronic polarisability, in Å³", "methods_and_checks": ["ωB97M-V without its VV10 term, in PySCF, with all electrons in x2c-TZVPPall and diffuse functions. The polarisability is the electronic part alone, from the dipole in small static fields. The check that follows covers only the members that are marked as within it. On 16 measured polarisabilities (of hydrides, halides, three metallocenes and OsO4), ωB97M-V is off by a mean of 0.31 Å³ (3.6%), which passes the limit of 6% that was set beforehand, as do its trends."], "members": [{"member": "Mn(EtCp)2", "note": "The methods disagree on the spin of Mn(EtCp)2: the sextet is lower in PBE0-D3(BJ) and B2GP-PLYP-D3(BJ), by up to 0.19 eV. The relaxed Mn(EtCp)2 is taken as the doublet in every method.", "ωB97M-V": 25.4}, {"member": "Mn(EtCp)(OH)", "ωB97M-V": 16.1}, {"member": "Mn(OH)2", "ωB97M-V": 5.52}]}]}